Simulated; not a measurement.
{"property": "how strain changes a hop's barrier", "host": "zinc-blende ZnS", "formula": "ZnS", "defect": "an interstitial La", "symbol": "La_i", "method": "Plane-wave PAW DFT, in a supercell of 256 sites with one k-point away from Γ, Gaussian smearing of 0.01 eV and no symmetry, at 0 K and without vibrations, dispersion or spin–orbit coupling. The starts are the lowest form and the highest saddle of the lowest path for long-range travel that a search with elastic bands had found in r²SCAN, without strain and with an older build. r²SCAN relaxed the atoms to 0.005 eV/Å without strain, and to 0.01 at each strain of the series. The saddle, to twice those forces, came from a minimum-mode search that tested its curvature and order once but not its ends, and was mostly followed by relaxations across that mode and our own Newton steps along it. HSE06, PBEsol and DD-r²SCAN each moved the atoms again, without strain. Each method has its own lattice and elastic constants, and its cutoff's middle is 450 eV in r²SCAN, 390 eV in HSE06, 390 eV in PBEsol and 450 eV in DD-r²SCAN. DD-r²SCAN is a dielectric-dependent global hybrid on r²SCAN, whose 18.4% of exact exchange is the inverse of r²SCAN's optical permittivity. Each relaxed cell was searched for lower electronic states. A strained one starts from the unstrained structure and magnetic order, so another form may come lower under strain. Dipoles come from the stress less the perfect supercell's, averaged over the defect's own symmetry. Charged formation energies have Kumagai and Oba's correction, with r²SCAN's static permittivity and its slope in the strain. Their dipoles take the band edge's own slope, in place of the program's estimated offset. A barrier is a plain difference of energies.", "known_error": "This kind missed its check against measurements. The main methods missed five measured migration volumes, all small, by 93% of their mean size on average. Only one was in a host with a gap, germanium, where r²SCAN has the right sign but over twice the size. No saddle's anisotropy was checked. A migration volume can depend on the supercell's size, mostly in oxides and Ge. In r²SCAN a larger supercell changed 13 of 77 migration volumes by over 10% and 0.5 Å³, with a median of 19% among those. Ten of them were among the 32 in oxides, and two among the five in Ge.", "definitions": "Strain and stress are positive in tension. The conventional cell's a lies along x and its b in the plane of x and y, and tensors are listed as xx, yy, zz, yz, xz and xy. The elastic dipole is minus the formation energy's slope in the strain, with the atoms' chemical potentials fixed. The relaxation volume is that energy's slope in the pressure, where 1 Å³ is 6.24 meV/GPa. It's the crystal's change of volume at a fixed number of sites. An atom's listed neighbours are only its nearest, and may leave out bonds that are over about a tenth longer. A charged defect's values depend on where its electrons go, and have the Fermi level tied to the valence band's top unless they name the conduction band. Where a strain splits either edge, dipoles and slopes take its mean. The barrier is the saddle's energy over the lowest form's, which needn't lie beside it, and leaves out the defect's formation. The migration dipole is the saddle's less the mean over the lowest form's orientations, and a positive migration volume means that pressure raises the barrier. Under biaxial strain the crystal is a film on the named plane with a free face, and under uniaxial stress a bar along the named direction with free sides, both by linear elasticity. Slopes are for the printed orientation under each equivalent plane or direction. The series takes at each sign the one that lowers the energy most, as if the defect could turn, and does so for the form and the saddle separately, so it gives the easiest copy of this hop, which needn't be enough for long-range travel. The barrier's slopes hold only while a strain splits the lowest form's orientations by less than kT.", "notes": ["This charge needn't be the stable one at a given Fermi level.", "PBEsol has no value for the saddle, since an atom moved 0.54 Å from r²SCAN's structure.", "At a volume change of -1.5% in r²SCAN, the saddle may have changed its form, as an atom moved 0.44 Å.", "At a biaxial strain of +2% in r²SCAN, the saddle may have changed its form, as an atom moved 0.37 Å.", "At a uniaxial strain of +1% in r²SCAN, the saddle may have changed its form, as an atom moved 0.37 Å."], "host_crystal": {"space_group": "F-43m", "a_b_c_Å": {"r²SCAN": [5.39, 5.39, 5.39], "HSE06": [5.425, 5.425, 5.425], "PBEsol": [5.357, 5.357, 5.357], "DD-r²SCAN": [5.393, 5.393, 5.393]}, "volume_per_atom_Å3": {"r²SCAN": 19.58, "HSE06": 19.96, "PBEsol": 19.21, "DD-r²SCAN": 19.61}, "bulk_modulus_GPa": {"r²SCAN": 79, "HSE06": 75, "PBEsol": 79, "DD-r²SCAN": 80}, "elastic_constants_in_r²SCAN_GPa": {"C11": 107, "C12": 64, "C44": 50}, "band_gap_eV": {"r²SCAN": 2.71, "HSE06": 3.28, "PBEsol": 2.09, "DD-r²SCAN": 3.93}, "gap_under_pressure_meV_per_GPa": {"r²SCAN": 58.5, "HSE06": 63.2, "PBEsol": 54.6, "DD-r²SCAN": 61.6}}, "lowest_form": {"charge": 3, "net_spin_μB": 0, "structure_in_r²SCAN": {"point_group_within_0.04_Å": "m", "in_words": "One La lies between the sites, with 3 S at 2.66 to 2.76 Å, 1 S at 3.18 Å, 4 Zn at 3.25 to 3.42 Å and 1 S at 3.42 Å. One Zn lies between the sites, with 4 S at 2.30 to 2.35 Å. A site of Zn, which in the perfect crystal has 4 neighbours at a mean 2.33 Å, is empty, with 1 S at 2.08 Å and 3 S at 2.82 Å from its middle. The host's other largest moves are S by 0.50 Å, S by 0.49 Å, S by 0.49 Å and Zn by 0.35 Å.", "nearest_atoms_Å": ["Zn -2.00 0.15 -0.15", "La 1.34 -0.38 0.38", "S -0.56 1.42 -1.42", "S -1.06 -1.35 1.35", "S -3.39 -1.11 -1.57", "S -3.39 1.57 1.11", "S 2.27 -1.37 -1.91", "S 2.27 1.91 1.37", "Zn -2.20 0.29 2.76", "Zn 3.56 0.37 2.63", "Zn 3.56 -2.63 -0.37", "Zn 0.71 -2.71 2.71", "S 4.61 -1.08 1.08"]}, "Bader_charges_and_volumes_in_r²SCAN": "La +1.88 e and 21.9 Å³; Zn +0.92 e and 11.8 Å³; the perfect host's S -0.97 e and 26.1 Å³; the perfect host's Zn +0.97 e and 13.1 Å³", "elastic_dipole_eV": {"r²SCAN": [23.2, 22.8, 22.8, 4.4, -4.1, 4.1], "HSE06": [22.0, 21.7, 21.7, 4.2, -4.0, 4.0], "PBEsol": [21.6, 21.4, 21.4, 4.1, -4.1, 4.1], "DD-r²SCAN": [23.2, 22.9, 22.9, 4.5, -4.2, 4.2]}, "relaxation_volume_Å3": {"r²SCAN": 46.8, "HSE06": 46.5, "PBEsol": 43.7, "DD-r²SCAN": 45.8}, "relaxation_volume_with_the_Fermi_level_at_the_conduction_band_Å3": {"r²SCAN": 74.9, "HSE06": 76.9, "PBEsol": 69.9, "DD-r²SCAN": 75.5}}, "saddle": {"charge": 3, "net_spin_μB": 0, "structure_in_r²SCAN": {"point_group_within_0.04_Å": "1", "in_words": "One La lies between the sites, with 4 S at 2.65 to 2.87 Å, 4 Zn at 2.95 to 3.11 Å, 1 S at 3.02 Å and 1 S at 3.17 Å. One Zn lies between the sites, with 3 S at 2.23 to 2.49 Å and 1 La at 3.04 Å. A site of Zn, which in the perfect crystal has 4 neighbours at a mean 2.33 Å, is empty, with 3 S at 2.42 to 2.50 Å and 1 S at 2.87 Å from its middle. The host's other largest moves are Zn by 0.72 Å, Zn by 0.62 Å, S by 0.54 Å and S by 0.40 Å.", "nearest_atoms_Å": ["Zn 1.04 -1.06 0.20", "La -1.03 1.16 0.33", "S 1.44 -1.56 -1.94", "S 1.61 1.12 0.93", "S -1.29 -1.56 0.92", "S -1.68 1.52 -2.21", "S -1.42 3.96 0.81", "Zn -3.20 2.76 -0.87", "S -4.01 1.24 0.79", "Zn -2.87 -0.23 2.37", "Zn -0.23 3.09 2.64", "S -1.36 1.25 3.48", "S -4.31 4.18 -2.07"]}, "Bader_charges_and_volumes_in_r²SCAN": "La +1.81 e and 20.0 Å³; Zn +0.91 e and 12.9 Å³", "elastic_dipole_eV": {"r²SCAN": [24.7, 24.2, 24.6, -1.8, 3.9, -3.9], "HSE06": [23.4, 23.1, 23.2, -1.7, 3.3, -3.8], "DD-r²SCAN": [24.7, 24.2, 24.5, -1.8, 3.8, -4.0]}, "relaxation_volume_Å3": {"r²SCAN": 49.9, "HSE06": 49.6, "DD-r²SCAN": 48.8}, "relaxation_volume_with_the_Fermi_level_at_the_conduction_band_Å3": {"r²SCAN": 78.0, "HSE06": 80.0, "DD-r²SCAN": 78.5}}, "hop": {"largest_moves_between_its_ends": "Zn by (1.9, 0.8, -0.3) Å, La by (0.4, -1.0, -0.5) Å and Zn by (0.5, 0.5, 0.6) Å", "barrier_eV": {"r²SCAN": 0.89, "HSE06": 0.85, "DD-r²SCAN": 0.95}, "migration_dipole_eV": {"r²SCAN": [1.8, 1.2, 1.6, -1.8, 3.9, -3.9], "HSE06": [1.6, 1.3, 1.4, -1.7, 3.3, -3.8], "DD-r²SCAN": [1.8, 1.2, 1.6, -1.8, 3.8, -4.0]}, "migration_volume_Å3": {"r²SCAN": 3.1, "HSE06": 3.1, "DD-r²SCAN": 3.0}, "slopes_of_the_barrier": {"meV_per_%_of_biaxial_strain": {"(0 0 1)": {"r²SCAN": -11, "HSE06": -12, "DD-r²SCAN": -11}, "(0 1 0)": {"r²SCAN": -19, "HSE06": -15, "DD-r²SCAN": -19}, "(1 0 0)": {"r²SCAN": -7, "HSE06": -8, "DD-r²SCAN": -6}}, "meV_per_%_of_strain_under_uniaxial_stress": {"[1 1 0]": {"r²SCAN": 32, "HSE06": 31, "DD-r²SCAN": 33}, "[1 -1 0]": {"r²SCAN": -43, "HSE06": -43, "DD-r²SCAN": -44}, "[1 0 -1]": {"r²SCAN": 28, "HSE06": 25, "DD-r²SCAN": 27}, "[0 1 1]": {"r²SCAN": 14, "HSE06": 13, "DD-r²SCAN": 15}, "[0 1 -1]": {"r²SCAN": -22, "HSE06": -21, "DD-r²SCAN": -21}, "[1 0 1]": {"r²SCAN": -48, "HSE06": -40, "DD-r²SCAN": -46}}}, "classical_rates_with_an_assumed_prefactor_of_1e13_per_s": {"at_400_°C": {"log10_of_hops_per_s": {"r²SCAN": 6.3, "HSE06": 6.6, "DD-r²SCAN": 5.9}, "factor_at_1_GPa_of_pressure": {"r²SCAN": 0.71, "HSE06": 0.72, "DD-r²SCAN": 0.72}, "range_of_the_methods_in_decades": 0.8}}}, "agreement_of_the_methods": "Each of the defect's volumes and slopes has 3 to 4 methods. Of the 13 that aren't close to zero, they agree on every sign, and their range is a median 8% of the largest size.", "series_in_r²SCAN": {"hydrostatic_pressure": {"volume_change_%": [-1.5, 0.0, 1.5], "pressure_GPa": [1.22, 0.0, -1.14], "lowest_form": {"mean_distance_from_La_to_its_3_nearest_S_Å": [2.689, 2.694, 2.7]}, "saddle": {"mean_distance_from_La_to_its_4_nearest_S_Å": [2.749, 2.756, 2.768]}, "barrier_eV": [0.918, 0.893, 0.876]}, "biaxial_strain_on_(0 0 1)_unless_another_is_named": {"strain_%": [-2.0, -1.0, 0.0, 1.0, 2.0], "stress_GPa": [-2.03, -0.98, 0.0, 0.92, 1.78], "volume_change_per_unit_strain": 0.8, "lowest_form": {"plane": ["(1 0 0)", "(1 0 0)", null, "(0 0 1)", "(0 0 1)"], "mean_distance_from_La_to_its_3_nearest_S_Å": [2.689, 2.691, 2.694, 2.698, 2.701]}, "saddle": {"plane": ["(1 0 0)", "(1 0 0)", null, "(0 1 0)", "(0 1 0)"], "mean_distance_from_La_to_its_4_nearest_S_Å": [2.741, 2.749, 2.756, 2.755, 2.753]}, "barrier_eV": [0.905, 0.903, 0.893, 0.874, 0.838]}, "uniaxial_stress_along_[1 1 0]_unless_another_is_named": {"strain_%": [-1.0, 0.0, 1.0], "stress_GPa": [-0.99, 0.0, 0.96], "volume_change_per_unit_strain": 0.41, "lowest_form": {"direction": ["[0 1 -1]", null, "[1 1 0]"], "mean_distance_from_La_to_its_3_nearest_S_Å": [2.695, 2.694, 2.698]}, "saddle": {"direction": ["[1 1 0]", null, "[1 0 1]"], "mean_distance_from_La_to_its_4_nearest_S_Å": [2.753, 2.756, 2.759]}, "barrier_eV": [0.905, 0.893, 0.873]}}, "run_times": ["r²SCAN relaxation and search for lower states of the perfect supercell, in the DFT code (256 atoms): 191 s on 32 vCPUs (AMD EPYC).", "r²SCAN relaxation and search for lower states, in the DFT code (257 atoms): 301 s on 32 vCPUs (AMD EPYC 9755).", "r²SCAN relaxations and searches for lower states under strain of the perfect supercell, in the DFT code, 7 runs (256 atoms): 532 to 923 s each on 32 vCPUs (AMD EPYC, AMD EPYC 9755, Intel Xeon).", "r²SCAN relaxations and searches for lower states under strain, in the DFT code (257 atoms): 2,095 s on 32 vCPUs (AMD EPYC 9755).", "r²SCAN saddle search and search for lower states, in the DFT code (257 atoms): 1,338 s on 32 vCPUs (AMD EPYC 9755).", "r²SCAN saddle searches and searches for lower states under strain, in the DFT code (257 atoms): 7,795 s on 32 vCPUs (Intel Xeon Platinum 8488C).", "HSE06 relaxation and search for lower states of the perfect supercell, in the DFT code (256 atoms): 50 s on one H200.", "HSE06 relaxation and search for lower states, in the DFT code (257 atoms): 61 s on one H100.", "HSE06 saddle search and search for lower states, in the DFT code (257 atoms): 60 s on one H100.", "PBEsol relaxation and search for lower states of the perfect supercell, in the DFT code (256 atoms): 278 s on 16 vCPUs (Intel Xeon).", "PBEsol relaxation and search for lower states, in the DFT code (257 atoms): 288 s on 16 vCPUs (Intel Xeon 6975P-C).", "PBEsol saddle search and search for lower states, in the DFT code (257 atoms): 1,897 s on 16 vCPUs (Intel Xeon 6975P-C).", "DD-r²SCAN relaxation and search for lower states of the perfect supercell, in the DFT code (256 atoms): 86 s on one H200.", "DD-r²SCAN relaxation and search for lower states, in the DFT code (257 atoms): 92 s on one H100.", "DD-r²SCAN saddle search and search for lower states, in the DFT code (257 atoms): 90 s on one H100."]}